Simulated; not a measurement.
{"formula": "TaNbRhAu", "space_group": "P4mm", "property": "electric field gradients and quadrupole couplings", "method": {"name": "r²SCAN", "program": "dft", "known_error": "These runs use's own PAW data, which differ from the ground state's."}, "notes": ["The gradients are for atoms at rest. Vzz is the tensor's principal value of largest size. A coupling is the size of eQVzz/h, for the isotope's tabulated quadrupole moment Q (Stone, IAEA, INDC(NDS)-0833, 2021).", "Spin–orbit coupling is left out, which can move the gradients at and beside Ta and Au. In our tests it moved some heavy elements' by next to nothing, and Bi's in Bi₂Se₃ by over half."], "caution": "Some of these results are doubtful; see the notes after them.", "structure": {"cell": {"a": 3.293, "c": 6.21}, "sites": [["Ta", "1a", 0, 0, 0], ["Nb", "1b", 0.5, 0.5, 0.2874], ["Rh", "1b", 0.5, 0.5, 0.7981], ["Au", "1a", 0, 0, 0.5301]], "relaxed_in": "r²SCAN", "starting_structure": "a calculated one from the Alexandria database"}, "values": {"sites": {"Ta": {"Vzz_1e21_V_per_m2": 8.61, "asymmetry": 0.0, "isotope": "181Ta", "quadrupole_coupling_size_MHz": 660, "highest_NQR_line_MHz": 141}, "Nb": {"Vzz_1e21_V_per_m2": 1.52, "asymmetry": 0.0, "isotope": "93Nb", "quadrupole_coupling_size_MHz": 11.8, "highest_NQR_line_MHz": 1.96}, "Rh": {"Vzz_1e21_V_per_m2": -11.4, "asymmetry": 0.0}, "Au": {"Vzz_1e21_V_per_m2": -10.7, "asymmetry": 0.0, "Vzz_axis": "along c (towards a neighbouring Ta)", "isotope": "197Au", "quadrupole_coupling_size_MHz": 141, "highest_NQR_line_MHz": 70.7}}}, "ground_state": {"method": "r²SCAN", "program": "dft", "energy_above_hull_meV_per_atom": 51, "magnetic_order": "none"}, "notes_on_the_results": {"notes": ["By Löwdin's projections in the DFT code, Au's d orbitals hold 9.50 electrons, and dxy + dx²−y² − (dxz + dyz)/2 − dz² is +0.04, with z along the axis of Vzz. These counts move charge from anions to cations, so they compare only between sites with like neighbours, and to about 0.03 electron. A positive imbalance makes Vzz more positive, but uneven p orbitals, which aren't counted, often outweigh it.", "The gradient at Au is less sure than the known error says. Those of linear gold(I) were 11 to 38% too small, and those of square-planar gold(III) up to 1.9 mm/s off, most of all where the measured one is near zero.", "At Ta, Nb and Rh, a coarser mesh of k-points may change the gradient by up to a quarter, or by 0.04 × 10²¹ V/m² where it is small."]}, "run_times": {"this_property": ["r²SCAN single point with electric field gradients (4 atoms, 14,976 k-points): 5.4 min on 4 vCPUs (Intel Xeon).", "r²SCAN single point with electric field gradients on a coarser k-mesh as a check (4 atoms, 5,832 k-points): 49 s on 4 vCPUs (Intel Xeon).", "r²SCAN single point (4 atoms, 3,150 k-points): 26 s on 4 vCPUs (AMD EPYC).", "Together these used 27 vCPU-minutes."]}}